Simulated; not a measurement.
{"formula": "TaIr2Ge2", "space_group": "Pnnm", "property": "Bader charges", "method": {"name": "r²SCAN, with Bader's analysis of the density", "program": "our DFT code", "known_error": "In our tests on over 100 crystals, our DFT code's and VASP's mean charges of an element differed by 0.01 e in the median, and by about 0.3 e at most, in perchlorates, where our DFT code's match a calculation with all the electrons."}, "notes": ["Sites are numbered by element in the order of the structure's list, and are given only where an element's atoms differ by 0.05 e or more.", "A Bader charge is not an oxidation state: in a salt it's usually smaller, and in an alloy it also counts how the atoms share the space.", "Our own script averages the atoms' charges, and gives any maximum of the density on a bond between two like atoms of a non-metal or metalloid to those atoms.", "Electrons between the atoms, as in an electride, count as an atom's unless the density has a maximum there.", "The values leave out spin–orbit coupling."], "values": {"mean_charges_e": {"Ta": 1.39, "Ir": -1.01, "Ge": 0.32}, "charges_of_unlike_sites_e": {"Ge1": 0.25, "Ge2": 0.39}, "mean_basin_volumes_Å3": {"Ta": 13.1, "Ir": 18.4, "Ge": 14.2}}, "structure": {"cell": {"a": 8.516, "b": 12.573, "c": 2.928}, "sites": [["Ta", "4g", 0.1088, 0.1303, 0], ["Ir", "4g", 0.3558, 0.4434, 0], ["Ir", "4g", 0.4184, 0.2212, 0], ["Ge", "4g", 0.1154, 0.56, 0], ["Ge", "4g", 0.2911, 0.816, 0]], "relaxed_in": "r²SCAN", "starting_structure": "a calculated one from the Open Quantum Materials Database"}, "ground_state": {"method": "r²SCAN", "program": "our DFT code", "energy_above_hull_meV_per_atom": 73, "magnetic_order": "none"}, "run_times": {"this_property": ["Our DFT code, r²SCAN single point with Bader charges (20 atoms, 288 k-points): 29 s on 16 vCPUs (AMD EPYC)."]}}